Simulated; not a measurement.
{"title": "Further dissociation, on bare monoclinic ZrO₂(-111): first HfCl₄ dissociates at its bond to Cl; and in this step the fragment gives Cl to the face", "sort": "further dissociation", "process": "Steps of this sort occur in chemical vapour and atomic layer deposition. These molecules and this surface are one of many combinations that were calculated for comparison, and need not be a working process.", "equation": "HfCl₃* → HfCl₂* + Cl*", "notation": "A star marks what is bound to the surface.", "surface": "bare monoclinic ZrO₂(-111), carrying the product of HfCl₄ → HfCl₃* + Cl*. Its Hf atom is bonded to two O of the face's own", "molecules": ["HfCl₄, hafnium tetrachloride"], "series": [{"series": "on several surfaces: first HfCl₄ dissociates at its bond to Cl; and in this step the fragment gives Cl to the face", "what_changes": "the surface", "here": "bare monoclinic ZrO₂(-111)"}, {"series": "on bare monoclinic ZrO₂(-111): first MCl₄ dissociates at its bond to Cl; and in this step the fragment gives Cl to the face", "what_changes": "the central atom M", "here": "Hf"}, {"series": "on bare monoclinic ZrO₂(-111): first HfL₄ dissociates at its bond to L; and in this step the fragment gives L to the face", "what_changes": "the ligand L", "here": "Cl"}, {"series": "on bare monoclinic ZrO₂(-111): HfCl₄ loses one Cl after another, the first as it arrives from the gas", "what_changes": "the number of ligands already lost", "here": 1}], "method": {"slab": "The slab was cut from the bulk crystal, with 3 trilayers, of which the lowest is held. Its back is bare and relaxed. The cell has r²SCAN+rVV10's own lattice constants. For this record DFT relaxed all but the 36 held atoms of the slab's 113 (HfZr₃₆O₇₂Cl₄), in a periodic cell of 11.97 by 12.18 Å at 114° (1.33 nm²) that is 25 Å high.", "dft": "Plane-wave PAW DFT in our DFT code, with a cutoff of 540 eV (around which the plane waves fade out), the Γ point alone, Gaussian smearing of 0.01 eV and a dipole correction. Structures were converged on r²SCAN+rVV10's own forces, to 0.03 eV/Å unless a doubt says otherwise, by our optimiser, in which a learned potential only chooses the next point. Each energy is then a single point with a search for lower electronic states, magnetic ones included. The values in HSE06-D3(BJ), rev-vdW-DF2, RPBE and ωB97M-V are such single points on r²SCAN+rVV10's structures, and not those methods' own minima or saddles. RPBE has no dispersion term, so can put a state that dispersion binds, as it does a large adsorbed molecule, far too high.", "search": "Paths were searched with the potential PET-MAD (PET-MAD-S 1.6, learned from r²SCAN without spin), with D3(BJ) added. From 14 choices of reacting atoms it relaxed 210 poses with the bonds half made, tried to climb from 32 of them to saddles, and drove the bonds from 20 other starts, and found 43 paths, repeats included. The choices were of these sorts: towards a Zr atom bonded to six O, with the Hf brought to an O atom bonded to three Zr; towards a Zr atom bonded to one Cl and six O, with the Hf brought to an O atom bonded to three Zr. A second learned potential made 158 further searches for saddles. 8 of the lowest paths were then tried in DFT. The record gives one that runs downhill from the gas if there is one, and otherwise the lowest, preferring those without side reactions. Each saddle has a negative curvature in DFT, and was followed down on both sides. A lower path, or another reaction altogether, may exist.", "zero_point_terms": "They are harmonic, from the vibrations of 17 atoms at and around the reacting bonds, with all the others held. Each is for r²SCAN+rVV10's own states, and needn't suit a method whose value is between others.", "warnings": "The optimiser's points go through the program's interface for dynamics, which can warn of a trajectory's energy whenever the search jumps to an unrelated structure. A real change of electronic state at a given structure shows against its single point, and is then listed as a doubt."}, "known_errors": ["This sort of step hasn't been checked against measurements. Where 17 of our saddles' energies from the gas were set against experiments, mostly for small molecules on silicon and metals, r²SCAN+rVV10 was off by 0.38 eV on average (70% of their mean size), and too low in 16. On the same structures the error was 0.30 eV (55%) in rev-vdW-DF2, 0.28 eV (51%) in RPBE.", "In 97 random steps of this kind, searched with one potential, a second search with twice the tries found a path more than 0.1 eV lower, or one with no barrier, in 16, where barriers averaged 0.9 eV. Three slower ones hadn't ended, and neither search can find a mechanism that wasn't among its routes.", "On our structures, mostly of non-metals, VASP's single points repeated 133 of r²SCAN+rVV10's barriers to 0.008 eV on average (1% of their mean size), and 159 reaction energies to 0.012 eV (1%). A finer k-mesh moved such values by under 0.01 eV on average (under 1%), and by 0.17 eV at most.", "Energies are electronic ones, extrapolated to no smearing, with no zero-point, thermal or entropy terms and no spin–orbit coupling. They hold for this slab and coverage, and the slab's size wasn't varied for this case."], "reacting_bonds": {"site_and_mechanism": "towards a Zr atom bonded to six O, with the Hf brought to an O atom bonded to three Zr", "bonds_to_form": ["Cl112–Zr98"], "bonds_to_break": ["Hf109–Cl112"], "pairs_that_the_search_drew_together": ["Hf109–O94"]}, "outcome": "One saddle was found on the path.", "values": [{"quantity": "barrier", "definition": "The energy of the saddle less that of the surface before the step. The path itself starts 0.19 eV above the latter, and no barrier between those two was calculated.", "eV": {"r²SCAN+rVV10": 0.74, "HSE06-D3(BJ)": 0.76, "rev-vdW-DF2": 0.73, "RPBE": 0.8, "ωB97M-V": 0.76}, "agreement": "The slab's 4 methods with dispersion span 0.03 eV, or 4% of r²SCAN+rVV10's value.", "zero_point_term_to_add_eV": {"r²SCAN+rVV10": -0.01}}, {"quantity": "reverse barrier", "definition": "The energy of the saddle less that of the path's end.", "eV": {"r²SCAN+rVV10": 0.16, "HSE06-D3(BJ)": 0.17, "rev-vdW-DF2": 0.13, "RPBE": 0.06, "ωB97M-V": 0.16}, "agreement": "The slab's 4 methods with dispersion span 0.04 eV, or 25% of r²SCAN+rVV10's value.", "zero_point_term_to_add_eV": {"r²SCAN+rVV10": -0.01}}, {"quantity": "reaction energy", "definition": "The energy of the path's end less that of the surface before the step. It's negative where the step releases energy. The product is the minimum in which this path ends, and may not be the lowest.", "eV": {"r²SCAN+rVV10": 0.58, "HSE06-D3(BJ)": 0.59, "rev-vdW-DF2": 0.6, "RPBE": 0.74, "ωB97M-V": 0.6}, "agreement": "The slab's 4 methods with dispersion agree on the sign, and span 0.02 eV, or 3% of r²SCAN+rVV10's value. RPBE, without dispersion, has the same sign as r²SCAN+rVV10.", "zero_point_term_to_add_eV": {"r²SCAN+rVV10": 0.0}}, {"quantity": "reaction energy to the lowest product found", "definition": "The same equation's energy, to the lowest product of a separate search over sites and conformers, which a learned potential proposed and DFT relaxed. No path to that product was calculated. This case's series take this value. Its route or site, before it relaxed: towards a Zr atom bonded to six O, with the Hf brought to an O atom bonded to three Zr. In it Zr98 is bonded to O108, O74, O101, O95, O77, O104 and Cl111; O102 is bonded to Hf109, Zr92 and Zr89; Hf109 is bonded to O107, O104, O102, Cl112 and Cl113; Cl111 is bonded to Zr88 and Zr98.", "eV": {"r²SCAN+rVV10": 0.45, "HSE06-D3(BJ)": 0.37, "rev-vdW-DF2": 0.49, "RPBE": 0.62, "ωB97M-V": 0.46}, "agreement": "The slab's 4 methods with dispersion agree on the sign, and span 0.12 eV, or 27% of r²SCAN+rVV10's value. RPBE, without dispersion, has the same sign as r²SCAN+rVV10."}], "rate_constants": {"about": "log₁₀ of rates in s⁻¹ over one saddle at one site, by harmonic transition-state theory. Each takes its method's energies, and r²SCAN+rVV10's quantum vibrations of the atoms that the zero-point terms cover, with those under 50 cm⁻¹ raised to that. The spread is that of the methods with dispersion. It isn't the whole error, since tunnelling, other paths, anharmonic motion and the other atoms' entropy are left out. None is given where a barrier is too low for the theory, or from a molecule that the method binds by under 3kT. They haven't been checked against measurements, and aren't rates of growth or etching.", "tables": [{"of": "From the surface before the step over the saddle.", "rates": [{"celsius": 100, "log10_per_second": {"r²SCAN+rVV10": 2.6, "HSE06-D3(BJ)": 2.3, "rev-vdW-DF2": 2.7, "RPBE": 1.9, "ωB97M-V": 2.3}, "spread_in_decades": 0.4}, {"celsius": 200, "log10_per_second": {"r²SCAN+rVV10": 4.7, "HSE06-D3(BJ)": 4.5, "rev-vdW-DF2": 4.8, "RPBE": 4.1, "ωB97M-V": 4.5}, "spread_in_decades": 0.3}, {"celsius": 300, "log10_per_second": {"r²SCAN+rVV10": 6.1, "HSE06-D3(BJ)": 5.9, "rev-vdW-DF2": 6.2, "RPBE": 5.6, "ωB97M-V": 5.9}, "spread_in_decades": 0.3}, {"celsius": 400, "log10_per_second": {"r²SCAN+rVV10": 7.1, "HSE06-D3(BJ)": 6.9, "rev-vdW-DF2": 7.2, "RPBE": 6.7, "ωB97M-V": 6.9}, "spread_in_decades": 0.3}]}, {"of": "Backwards from the path's end over the saddle.", "rates": [{"celsius": 100, "log10_per_second": {"r²SCAN+rVV10": 10.5, "HSE06-D3(BJ)": 10.4, "rev-vdW-DF2": 10.9, "RPBE": 11.9, "ωB97M-V": 10.5}, "spread_in_decades": 0.5}, {"celsius": 200, "log10_per_second": {"r²SCAN+rVV10": 11.0, "HSE06-D3(BJ)": 10.9, "rev-vdW-DF2": 11.3, "RPBE": 12.1, "ωB97M-V": 11.0}, "spread_in_decades": 0.4}, {"celsius": 300, "log10_per_second": {"r²SCAN+rVV10": 11.3, "HSE06-D3(BJ)": 11.2, "rev-vdW-DF2": 11.5, "RPBE": null, "ωB97M-V": 11.3}, "spread_in_decades": 0.3}, {"celsius": 400, "log10_per_second": {"r²SCAN+rVV10": 11.5, "HSE06-D3(BJ)": 11.4, "rev-vdW-DF2": 11.7, "RPBE": null, "ωB97M-V": 11.5}, "spread_in_decades": 0.3}]}]}, "states": {"about": "All of these are r²SCAN+rVV10's, unless a key names another method. An atom's number is its place in the cell, and a bonded neighbour is any atom within about 1.3 times the sum of the covalent radii, which at a saddle can be a mere contact. Energies count from the surface before the step, with any arriving gas far away. An imaginary wavenumber is from DFT's curvature along a direction that the optimiser's model gave, so its size is a lower limit. A slab's gap and edges are those of the whole thin slab at its k-points, surface states and underside included, so they aren't the material's own. The dipole is the whole cell's, and is positive where its positive end is on top.", "in_order": [{"state": "the surface before the step", "is": "a minimum", "energy_eV": 0.0, "lengths_Å": {"Cl112–Zr98": 4.39, "Hf109–Cl112": 2.52, "Hf109–O94": 3.96}, "bonded_neighbours_Å": {"O94": "Zr89 2.08, Zr97 2.10, Zr91 2.18", "Zr98": "O108 1.93, O74 1.98, O95 2.14, O101 2.21, O77 2.32, O104 2.54", "Hf109": "O107 1.97, O104 2.01, Cl111 2.32, Cl113 2.48, Cl112 2.52", "Cl112": "Hf109 2.52, Zr92 2.73"}, "bader_charges_e": {"O94": -1.31, "Zr98": 2.63, "Hf109": 2.51, "Cl112": -0.69}, "gap_eV": {"r²SCAN+rVV10": 4.01, "HSE06-D3(BJ)": 5.02}, "band_edges_from_the_vacuum_eV": {"r²SCAN+rVV10": {"highest_filled": -7.43, "lowest_empty": -3.42}, "HSE06-D3(BJ)": {"highest_filled": -8.08, "lowest_empty": -3.06}}, "dipole_e_Å": -0.46}, {"state": "the path's start", "is": "a minimum", "energy_eV": 0.19, "lengths_Å": {"Cl112–Zr98": 3.35, "Hf109–Cl112": 2.63, "Hf109–O94": 4.0}, "other_bonds_since_the_reactants": "Zr88–Cl112 formed, and Zr92–Cl112 parted"}, {"state": "the saddle", "is": "a saddle", "energy_eV": 0.74, "lengths_Å": {"Cl112–Zr98": 2.85, "Hf109–Cl112": 3.71, "Hf109–O94": 2.75}, "angles_deg": {"Hf109–Cl112–Zr98": 105}, "imaginary_wavenumber_per_cm": 72, "bonded_neighbours_Å": {"O94": "Zr89 2.10, Zr97 2.24, Zr91 2.39", "Zr98": "O108 1.93, O74 1.99, O101 2.15, O95 2.17, O77 2.32, Cl112 2.85", "Hf109": "O104 1.91, O107 1.94, Cl111 2.32, Cl113 2.44", "Cl112": "Zr88 2.70, Zr98 2.85, Zr83 3.12"}, "bader_charges_e": {"O94": -1.36, "Zr98": 2.62, "Hf109": 2.5, "Cl112": -0.73}, "gap_eV": {"r²SCAN+rVV10": 3.88, "HSE06-D3(BJ)": 4.94}, "dipole_e_Å": -0.51, "other_bonds_since_the_reactants": "Zr83–Cl112 and Zr88–Cl112 formed, and Zr92–Cl112 and Zr98–O104 parted"}, {"state": "the path's end", "is": "a minimum", "energy_eV": 0.58, "lengths_Å": {"Cl112–Zr98": 2.82, "Hf109–Cl112": 3.87, "Hf109–O94": 2.14}, "bonded_neighbours_Å": {"O94": "Hf109 2.14, Zr89 2.15, Zr97 2.36, Zr91 2.71", "Zr98": "O108 1.93, O74 1.99, O95 2.15, O101 2.16, O77 2.31, Cl112 2.82", "Hf109": "O104 1.95, O107 1.99, O94 2.14, Cl111 2.34, Cl113 2.53", "Cl112": "Zr88 2.72, Zr98 2.82, Zr83 3.02"}, "bader_charges_e": {"O94": -1.37, "Zr98": 2.62, "Hf109": 2.53, "Cl112": -0.72}, "gap_eV": {"r²SCAN+rVV10": 3.87, "HSE06-D3(BJ)": 4.93}, "dipole_e_Å": -0.66, "other_bonds_since_the_reactants": "Zr83–Cl112 and Zr88–Cl112 formed, and Zr91–O94, Zr92–Cl112 and Zr98–O104 parted"}]}, "structures": {"about": "Positions in Å of the reacting groups and the atoms that hold them, with the vacuum along +z. The slab is periodic in its plane, so two bonded atoms may be printed a cell apart. The minima and saddles are r²SCAN+rVV10's.", "the path's start": "O74 11.07 -4.67 12.35; O77 8.34 -3.62 12.72; Zr83 7.11 -1.90 13.13; Zr88 7.07 -5.29 13.45; Zr89 7.70 2.04 13.43; Zr91 4.56 3.29 13.61; O94 5.75 1.43 13.78; O95 11.31 -2.11 13.93; Zr97 4.33 -0.14 13.91; Zr98 10.22 -3.98 13.99; O101 9.04 -5.80 14.15; O104 8.78 -1.58 14.69; O107 6.02 -1.15 14.94; O108 11.75 -4.78 14.83; Hf109 7.48 -1.28 16.16; Cl111 7.31 -1.58 18.50; Cl112 7.49 -3.90 15.93; Cl113 7.74 1.15 16.24", "the saddle": "O74 11.09 -4.64 12.34; O77 8.37 -3.57 12.71; Zr83 7.09 -1.90 13.25; Zr88 7.09 -5.28 13.46; Zr89 7.74 2.09 13.38; Zr91 4.59 3.28 13.61; O94 5.92 1.35 14.10; O95 11.20 -2.11 13.97; Zr97 4.30 -0.18 13.91; Zr98 10.22 -4.04 14.02; O101 9.10 -5.88 14.08; O104 8.64 -1.00 14.93; O107 5.90 -1.14 14.96; O108 11.78 -4.83 14.83; Hf109 7.25 -0.17 15.96; Cl111 7.20 -0.98 18.13; Cl112 7.85 -3.81 15.59; Cl113 7.79 2.19 16.27", "the path's end": "O74 11.08 -4.65 12.34; O77 8.37 -3.56 12.70; Zr83 7.08 -1.88 13.29; Zr88 7.08 -5.25 13.45; Zr89 7.80 2.09 13.38; Zr91 4.57 3.35 13.60; O94 6.08 1.23 14.36; O95 11.19 -2.11 13.99; Zr97 4.29 -0.24 13.93; Zr98 10.22 -4.03 14.02; O101 9.07 -5.85 14.10; O104 8.57 -0.86 14.95; O107 5.87 -1.22 14.95; O108 11.77 -4.85 14.83; Hf109 7.09 0.07 15.83; Cl111 6.63 -0.37 18.09; Cl112 7.87 -3.72 15.55; Cl113 8.05 2.39 16.15"}, "run_times": ["search for the lowest product with the learned potential PET-MAD and D3(BJ), 2 runs (113 atoms): 659 to 886 s each on 16 vCPUs (AMD EPYC).", "first guesses at the step's saddles with the learned potential PET-MAD and D3(BJ), 2 runs (113 atoms): 445 to 506 s each on 16 vCPUs (AMD EPYC).", "relaxations with a learned potential, and not DFT, 2 runs (113 atoms): 10 to 54 s each on one shared H100.", "checks of the proposed structures with the learned potential PET-MAD and D3(BJ), 3 runs (113 atoms): 20 to 190 s each on 8 vCPUs (AMD EPYC, Intel Xeon).", "r²SCAN+rVV10 relaxation in our DFT code, with the learned potential PET-MAD choosing the steps, 8 runs (108 to 113 atoms): 48 to 143 s each on 16 vCPUs (AMD EPYC, Intel Xeon).", "r²SCAN+rVV10 single point in our DFT code, with a search for lower electronic states, 11 runs (108 to 113 atoms): 62 to 245 s each on 16 vCPUs (AMD EPYC, Intel Xeon).", "r²SCAN+rVV10 relaxation of a molecule in our DFT code, with the learned potential PET-MAD choosing the steps (5 atoms): 17 s on 8 vCPUs (AMD EPYC).", "r²SCAN+rVV10 single point of a molecule in our DFT code, with a search for lower electronic states (5 atoms): 31 s on 8 vCPUs (AMD EPYC).", "search for the step's paths with the learned potential PET-MAD and D3(BJ) (113 atoms): 2,908 s on 16 vCPUs (AMD EPYC).", "searches for saddles and their ends with a learned potential, and not DFT, 3 runs (113 atoms): 19 to 173 s each on one shared H100.", "turning groups about their bonds, with no energies: 2 s on 4 vCPUs (Intel Xeon).", "r²SCAN+rVV10 search for saddles and their ends in our DFT code, with the learned potential PET-MAD choosing the steps (113 atoms): 2,988 s on 16 vCPUs (Intel Xeon).", "rev-vdW-DF2 single point in our DFT code, with a search for lower electronic states, 2 runs (113 atoms): 74 to 99 s each on 16 vCPUs (Intel Xeon).", "RPBE single point in our DFT code, with a search for lower electronic states, 2 runs (113 atoms): 50 to 61 s each on 16 vCPUs (AMD EPYC, Intel Xeon).", "HSE06-D3(BJ) single point in our DFT code, with a search for lower electronic states, 2 runs (113 atoms): 413 to 1,598 s each on 16 vCPUs (Intel Xeon).", "ωB97M-V single point in our DFT code, with a search for lower electronic states, 2 runs (113 atoms): 1,519 to 4,219 s each on 16 vCPUs (Intel Xeon).", "rev-vdW-DF2 single points on 2 structures in our DFT code, with a search for lower electronic states (113 atoms): 256 s on 16 vCPUs (Intel Xeon).", "RPBE single points on 2 structures in our DFT code, with a search for lower electronic states (113 atoms): 56 s on 16 vCPUs (AMD EPYC).", "HSE06-D3(BJ) single points on 2 structures in our DFT code, with a search for lower electronic states (113 atoms): 797 s on 16 vCPUs (AMD EPYC).", "ωB97M-V single points on 2 structures in our DFT code, with a search for lower electronic states (113 atoms): 5,443 s on 16 vCPUs (Intel Xeon).", "r²SCAN+rVV10 force constants by finite differences in our DFT code, 3 runs (113 atoms): 1,372 to 2,456 s each on 16 vCPUs (Intel Xeon)."]}